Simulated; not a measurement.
{"formula": "Y5Sc4", "space_group": "I4/mmm", "property": "plasma frequency and Fermi velocity", "method": {"name": "r²SCAN", "program": "The DFT code and BoltzTraP2 26.3.1", "known_error": "In our tests on 28 metals, its plasma frequencies missed the measured ones by 13% in the median and were mostly too high, most of all in the magnets Fe and FeSn, at 1.7 and 2.6 times the measured."}, "notes": ["BoltzTraP2 interpolated the bands from 210 irreducible k-points. The sums over the Fermi surface are at 300 K, without spin–orbit coupling. The plasma frequency is Drude's, unscreened. All electrons are taken to have one mean free path λ, which isn't calculated. Correlations that make electrons heavier are left out.", "These are the figures of the magnetic order that is given, and can change much with that order.", "The remaining notes are on the crystal's structure and ground state.", "r²SCAN can give a metal moments that are too large, or that the real one lacks, and can choose the wrong order."], "caution": "The crystal's structure or ground state is in some doubt; see the notes after the results.", "values": {"plasma_frequency_eV": 2.02, "rms_fermi_velocity_1e5_m_per_s": 2.0, "resistivity_times_mean_free_path_1e-16_ohm_m2": 26.0, "lowest_plasma_frequency_eV": 1.85, "highest_plasma_frequency_eV": 2.32, "resistivity_times_mean_free_path_along_best_axis_1e-16_ohm_m2": 19.0, "resistivity_times_mean_free_path_along_worst_axis_1e-16_ohm_m2": 31.8, "spin_polarisation_of_current_percent": 3}, "structure": {"cell": {"a": 10.417, "c": 4.931}, "sites": [["Y", "2a", 0, 0, 0], ["Y", "8h", 0.3294, 0.3294, 0], ["Sc", "8i", 0.3471, 0, 0]], "relaxed_in": "r²SCAN", "starting_structure": "a calculated one from the Alexandria database"}, "ground_state": {"method": "r²SCAN", "program": "dft", "energy_above_hull_meV_per_atom": 95, "magnetic_order": "ferrimagnetic", "kind_of_order_is_decided_in_this_method": false}, "notes_on_the_results": {"notes": ["The plasma frequency is 1.85 eV in the ab plane and 2.32 along c, with a root mean square of 2.02.", "The resistivity times λ is 31.8 × 10⁻¹⁶ Ω m² in the ab plane and 19.0 along c, with a harmonic mean of 26.0.", "The mean plasma frequency is 1.45 eV for the majority spin and 1.41 eV for the minority spin, which add in squares. In these sums the two spins have 0.49 and 0.66 states per eV and atom, with root-mean-square velocities of 2.20 and 1.84 × 10⁵ m/s. With one relaxation time, the current's spin polarisation is 3%, in favour of the majority spin.", "The remaining notes are on the crystal's structure and ground state.", "Another structure of this formula, one from Alexandria in space group P6_3/mcm, lies 16 meV per atom below the crystal.", "The magnetic order is undecided, since the lowest states are too close to rank with confidence."]}, "run_times": {"this_property": ["r²SCAN single point with band energies, 5 runs (9 atoms, 320 k-points, spin-polarised): from 16 s (bands at 42 k-points) to 40 s (bands at 320 k-points) on 16 vCPUs (AMD EPYC), summing to 2.2 min.", "BoltzTraP2, band interpolation and Boltzmann transport, 3 runs (9 atoms, 20 bands): from 4 s (42 irreducible k-points) to 5 s (210 irreducible k-points) on 4 vCPUs, summing to 14 s.", "Together these used 36 vCPU-minutes."]}}